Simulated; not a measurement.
{"formula": "Sb2TeS5", "space_group": "Cmcm", "property": "band gap under pressure", "method": {"name": "r²SCAN+rVV10, from cells of slightly less and more volume with the shape and atoms relaxed, at 0 K", "program": "dft", "known_error": "In our tests of r²SCAN on nine mostly stiff crystals without moments, the gap's dE/d ln V was on average 1.0 eV from the measured one and its dE/dP 7 meV per GPa, though a soft crystal's error per GPa can be many times that."}, "notes": ["Its molecules, chains or layers are only weakly bound to one another, so the modulus, and any slope per GPa, is rough.", "The slopes leave out spin–orbit coupling, which can change them.", "The remaining notes are on the crystal's structure and ground state.", "Without spin–orbit coupling, a narrow gap in r²SCAN+rVV10 of a compound of Sb, Te, Hg or Tl can be too wide as well as too narrow."], "caution": "Some of these results are doubtful; see the notes after them.", "values": {"gap_slope_with_pressure_meV_per_GPa": -290, "gap_slope_with_log_volume_eV": 6.06, "least_direct_gap_slope_with_log_volume_eV": 5.11, "hydrostatic_bulk_modulus_GPa": 20.9}, "structure": {"cell": {"a": 5.376, "b": 14.383, "c": 12.362}, "sites": [["Sb", "8f", 0, 0.1677, 0.0648], ["Te", "4c", 0, 0.8305, 0.25], ["S", "4c", 0, 0.289, 0.25], ["S", "8f", 0, 0.0589, 0.609], ["S", "8f", 0, 0.3082, 0.5488]], "relaxed_in": "r²SCAN+rVV10", "starting_structure": "a calculated one from the Alexandria database"}, "ground_state": {"method": "r²SCAN+rVV10", "program": "dft", "energy_above_hull_meV_per_atom": 120, "band_gap_eV": 0.42, "band_gap_with_spin_orbit_eV": 0.4, "magnetic_order": "none"}, "notes_on_the_results": {"notes": ["With 2% less and more volume (steps of 0.02 in ln V), and the shape and atoms relaxed, the pressure changes by +0.44 and −0.40 GPa, which is a bulk modulus of 20.9 GPa. Each 1% of volume changes a by 0.07%, b by 0.80% and c by 0.13%.", "The r²SCAN+rVV10 gap changes by −125 meV when squeezed and by +117 meV when stretched, so dE/d ln V is 6.06 eV and dE/dP is −290.4 meV per GPa.", "The least direct gap changes by −108 meV when squeezed and by +96 meV when stretched, so its dE/d ln V is 5.11 eV and its dE/dP is −244.7 meV per GPa.", "A small strain leads to a lower energy, so the structure may be unstable, and these results are for it with its symmetry kept."]}, "run_times": {"this_property": ["r²SCAN+rVV10 relaxation in a fixed cell, 8 runs (16 atoms, 80 k-points): from 17 s (4 steps) to 35 s (7 steps) on 16 vCPUs (AMD EPYC), summing to 3.3 min.", "r²SCAN+rVV10 single point with band energies, 3 runs (16 atoms, 72 k-points, bands at 25 k-points): 11 s each on 16 vCPUs (AMD EPYC), summing to 33 s.", "Together these used 61 vCPU-minutes."]}}